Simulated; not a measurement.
{"formula": "LaTa2Al4", "space_group": "I4/mmm", "property": "plasma frequency and Fermi velocity", "method": {"name": "r²SCAN", "program": "The DFT code and BoltzTraP2 26.3.1", "known_error": "In our tests on 28 metals, its plasma frequencies missed the measured ones by 13% in the median and were mostly too high, most of all in the magnets Fe and FeSn, at 1.7 and 2.6 times the measured."}, "notes": ["BoltzTraP2 interpolated the bands from 405 irreducible k-points. The sums over the Fermi surface are at 300 K, without spin–orbit coupling. The plasma frequency is Drude's, unscreened. All electrons are taken to have one mean free path λ, which isn't calculated. Correlations that make electrons heavier are left out."], "values": {"plasma_frequency_eV": 3.53, "rms_fermi_velocity_1e5_m_per_s": 3.86, "resistivity_times_mean_free_path_1e-16_ohm_m2": 17.1, "lowest_plasma_frequency_eV": 3.11, "highest_plasma_frequency_eV": 4.26, "resistivity_times_mean_free_path_along_best_axis_1e-16_ohm_m2": 12.9, "resistivity_times_mean_free_path_along_worst_axis_1e-16_ohm_m2": 20.5}, "structure": {"cell": {"a": 7.006, "c": 5.502}, "sites": [["La", "2a", 0, 0, 0], ["Ta", "4d", 0, 0.5, 0.25], ["Al", "8h", 0.3067, 0.3067, 0]], "relaxed_in": "r²SCAN", "starting_structure": "a calculated one from the Alexandria database"}, "ground_state": {"method": "r²SCAN", "program": "dft", "energy_above_hull_meV_per_atom": 75, "magnetic_order": "none"}, "notes_on_the_results": {"notes": ["The plasma frequency is 3.11 eV in the ab plane and 4.26 along c, with a root mean square of 3.53. On their own k-mesh, these sums have 0.62 states per eV and atom at the Fermi level.", "The resistivity times λ is 20.5 × 10⁻¹⁶ Ω m² in the ab plane and 12.9 along c, with a harmonic mean of 17.1."]}, "run_times": {"this_property": ["r²SCAN single point with band energies, 2 runs (7 atoms, 7×7×7 k-mesh): 10 s (bands at 75 k-points) and 12 s (bands at 150 k-points) on 4 vCPUs (AMD EPYC).", "r²SCAN single point with band energies, 3 runs (7 atoms, 7×7×7 k-mesh): from 6 s to 8 s (both of those: bands at 320 k-points) on 16 vCPUs (AMD EPYC), summing to 20 s.", "BoltzTraP2, band interpolation and Boltzmann transport, 3 runs (7 atoms, 6 bands): from 4 s (75 irreducible k-points) to 6 s (405 irreducible k-points) on 4 vCPUs (AMD EPYC), summing to 14 s.", "Together these used 7.7 vCPU-minutes."]}}